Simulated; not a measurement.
{"formula": "AlRhCl6", "space_group": "C2", "property": "band gap", "method": {"name": "HSE06, without phonons or spin–orbit coupling, but for the values that name the coupling", "program": "dft", "known_error": "In our tests on 13 compounds of Ru, Rh or Os without moments, to which it gave under 2.3 eV, HSE06's gap was always wider than the measured one, by 0.35 eV on average."}, "notes": ["If this gap lies between the filled and the empty d levels of Rh, excitations within that shell can absorb light far below it.", "Coordinates of k are in the reciprocal axes of the conventional cell."], "values": {"band_gap_eV": 3.47, "gap_type": "indirect", "valence_top_at": "zone-boundary point k = (0, 1, 0)", "conduction_bottom_at": "zone-boundary point k = (0, 1, 0.5)", "least_direct_gap_eV": 3.54, "least_direct_gap_at": "zone-boundary point k = (0.5, 0.5, 0)", "band_gap_with_spin_orbit_eV": 3.46}, "structure": {"cell": {"a": 5.937, "b": 10.276, "c": 6.058, "beta": 108.34}, "sites": [["Al", "2a", 0, 0, 0], ["Rh", "2a", 0, 0.3333, 0], ["Cl", "4c", 0.2197, 0.1652, 0.2311], ["Cl", "4c", 0.2483, 0.991, 0.7711], ["Cl", "4c", 0.248, 0.8439, 0.2292]], "relaxed_in": "r²SCAN+rVV10", "starting_structure": "a calculated one from the Open Quantum Materials Database"}, "ground_state": {"method": "r²SCAN+rVV10", "program": "dft", "energy_above_hull_meV_per_atom": 0, "band_gap_eV": 2.16, "magnetic_order": "none"}, "notes_on_the_results": {"notes": ["The gap with spin–orbit coupling is HSE06's, less the 0.01 eV that the coupling takes from the gap in r²SCAN on this structure."]}, "run_times": {"this_property": ["HSE06 single point with band energies (8 atoms, 63 k-points, bands at 8 k-points): 14 s on 16 vCPUs (AMD EPYC).", "r²SCAN single point, 2 runs (8 atoms): 5 s (60 k-points) and 18 s (240 k-points) on 4 vCPUs.", "r²SCAN single point with band energies, 3 runs (8 atoms, 60 k-points): from 12 s (bands at 15 k-points) to 14 s (bands at 114 k-points) on 4 vCPUs, summing to 39 s.", "r²SCAN+SOC single point with band energies (8 atoms, 60 k-points, with a search for the band edges over many further k-points): 19 s on 16 vCPUs (AMD EPYC).", "Together these used 13 vCPU-minutes.", "Of these, the runs added for a study of the band edges with spin–orbit coupling (methods run: r²SCAN, r²SCAN+SOC) used 9.2 vCPU-minutes.", "A calculation may also rest on runs that weren't added for it."]}}